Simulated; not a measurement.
{"formula": "La4SnAs2", "space_group": "I-42d", "property": "electric field gradients and quadrupole couplings", "method": {"name": "r²SCAN+rVV10", "program": "dft", "known_error": "In our tests on 74 crystals, none a known magnet or with a U, 83 quadrupole couplings lay typically 10% from the measured ones, but small ones can be far off, and in four salts with nearly degenerate d orbitals Fe's Mössbauer splittings were mostly 1.6 to 3 times too large."}, "notes": ["The gradients are for atoms at rest. Vzz is the tensor's principal value of largest size. A coupling is the size of eQVzz/h, for the isotope's tabulated quadrupole moment Q (Stone, IAEA, INDC(NDS)-0833, 2021).", "Spin–orbit coupling is left out, which can move the gradients at and beside Sn. In our tests it moved some heavy elements' by next to nothing, and Bi's in Bi₂Se₃ by over half.", "The gradients are those of the magnetic state, whose order, uneven filling of the orbitals or slight distortion can give a site a gradient or an asymmetry that the structure's symmetry forbids. Where it makes a site's atoms differ, the largest is given. An NQR line leaves out the hyperfine field of that order, which would split it."], "caution": "Some of these results are doubtful; see the notes after them.", "values": {"sites": {"La": {"Vzz_1e21_V_per_m2": -7.59, "asymmetry": 0.96, "isotope": "139La", "quadrupole_coupling_size_MHz": 37.8, "highest_NQR_line_MHz": 7.31}, "Sn": {"Vzz_1e21_V_per_m2": 0.55, "asymmetry": 0.0}, "As": {"Vzz_1e21_V_per_m2": 7.41, "asymmetry": 0.12, "Vzz_axis": "at right angles to c", "isotope": "75As", "quadrupole_coupling_size_MHz": 55.7, "highest_NQR_line_MHz": 27.9}}}, "structure": {"cell": {"a": 9.456, "c": 9.307}, "sites": [["La", "16e", 0.0629, 0.1727, 0.3148], ["Sn", "4a", 0, 0, 0], ["As", "8d", 0.3665, 0.25, 0.125]], "relaxed_in": "r²SCAN+rVV10", "starting_structure": "a guess, made by putting other elements into another crystal's structure, and relaxing or resizing it with learned potentials"}, "ground_state": {"method": "r²SCAN+rVV10", "program": "dft", "energy_above_hull_meV_per_atom": 50, "magnetic_order": "ferromagnetic", "kind_of_order_is_decided_in_this_method": false}, "notes_on_the_results": {"notes": ["Among the atoms of As, Vzz lies along 2 different directions.", "By Löwdin's projections, As's p orbital along the axis of Vzz holds 1.27 electrons, and the two across it 1.30 each on average. These counts move charge from anions to cations, so they compare only between sites with like neighbours, and to about 0.03 electron. In our tests an imbalance of under 0.2 electron followed the gradient poorly.", "At La and Sn, a coarser mesh of k-points may change the gradient by up to a quarter, or by 0.04 × 10²¹ V/m² where it is small.", "Where the asymmetry is near 1, Vzz's sign and axis say little.", "The remaining notes are on the crystal's structure and ground state.", "The magnetic order is undecided, since a rougher run with opposed spins, which are slight within the atomic spheres, ended near or below parallel spins and wasn't followed up. DFT often gives a metal weak moments that the real one lacks, so this one's may not be real."]}, "run_times": {"this_property": ["r²SCAN+rVV10 single point with electric field gradients, 2 runs (14 atoms, spin-polarised): 85 s (6×6×6 k-mesh) and 2.5 min (8×8×8 k-mesh) on 16 vCPUs (AMD EPYC).", "r²SCAN+rVV10 single point (14 atoms, 6×6×6 k-mesh, spin-polarised): 1.7 min on 16 vCPUs (AMD EPYC).", "Together these used 90 vCPU-minutes."]}}